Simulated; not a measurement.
{"formula": "C6H18FeHgN4S5Sb2", "space_group": "P-1", "property": "Mössbauer parameters", "of": {"nucleus": "121Sb"}, "method": {"name": "r²SCAN+rVV10", "program": "dft", "known_error": "In our tests its isomer shifts missed 16 measured ones by 0.5 mm/s on average, and its quadrupole couplings missed 83 measured ones of various elements, three of them Sb's, by 10% in the median."}, "notes": ["The parameters are for atoms at rest. Velocities are for the γ ray of 37.13 keV. The coupling is eQVzz, for the ground level's tabulated quadrupole moment Q of −543 mb (Stone, IAEA, INDC(NDS)-0833, 2021). A site's number counts its element's sites in the structure's order.", "The hyperfine field rests on the calculated magnetic order, leaves out its orbital and dipolar parts, and isn't given as a value. At Sb in Pd₂MnSb it was 15% too large (Phys. Rev. C 13, OSTI 7362589).", "The isomer shift is against InSb, from the density at the nucleus by a straight line that is fitted to the measured shifts of 16 sites. In our tests that line put InSb itself at +0.47 mm/s, and not at zero. How well it ranks similar crystals hasn't been tested.", "Spin–orbit coupling is left out, which can move the gradients at and beside Hg and Sb. In our tests it moved some heavy elements' by next to nothing, and Bi's in Bi₂Se₃ by over half.", "The gradients are those of the magnetic state, whose order, uneven filling of the orbitals or slight distortion can give a site a gradient or an asymmetry that the structure's symmetry forbids.", "The remaining notes are on the crystal's structure and ground state.", "Without a U, the gap in r²SCAN+rVV10 of a compound with moments on an open d shell can be several times too narrow.", "r²SCAN+rVV10 can choose the wrong magnetic order, or give one to a crystal that really has none."], "structure": {"cell": {"a": 7.328, "b": 10.441, "c": 12.285, "alpha": 68.87, "beta": 78.32, "gamma": 86.24}, "sites": [["N", "2i", 0.0013, 0.2702, 0.2858], ["N", "2i", 0.1482, 0.9508, 0.2597], ["N", "2i", 0.2162, 0.2133, 0.0875], ["N", "2i", 0.4865, 0.2185, 0.2162], ["H", "2i", -0.0089, 0.1076, 0.0769], ["H", "2i", 0.0066, 0.9353, 0.2845], ["H", "2i", 0.0411, 0.3595, -0.0136], ["H", "2i", 0.0475, 0.3587, 0.29], ["H", "2i", 0.1036, 0.768, 0.6423], ["H", "2i", 0.1625, 0.6081, 0.8388], ["H", "2i", 0.1491, 0.7851, 0.8172], ["H", "2i", 0.1471, 0.8838, 0.1145], ["H", "2i", 0.1713, 0.4206, 0.0648], ["H", "2i", 0.1877, 0.1207, 0.9629], ["H", "2i", 0.2064, 0.8652, 0.3118], ["H", "2i", 0.3572, 0.956, 0.1155], ["H", "2i", 0.3484, 0.6652, 0.9533], ["H", "2i", 0.4142, 0.3231, 0.9325], ["H", "2i", 0.4253, 0.8631, 0.7776], ["H", "2i", 0.4431, 0.4104, 0.0945], ["H", "2i", 0.4822, 0.1588, 0.0198], ["H", "2i", 0.4753, 0.7304, 0.7348], ["Hg", "2i", 0.1705, 0.3391, 0.7232], ["Fe", "2i", 0.216, 0.1288, 0.2897], ["Sb", "2i", 0.2941, 0.5749, 0.3708], ["Sb", "2i", 0.4301, 0.1761, 0.5304], ["C", "2i", 0.0691, 0.6963, 0.8255], ["C", "2i", 0.0925, 0.3326, 0.07], ["C", "2i", 0.1435, 0.1046, 0.0578], ["C", "2i", 0.2055, 0.9655, 0.1333], ["C", "2i", 0.4089, 0.252, 0.0243], ["C", "2i", 0.494, 0.6866, 0.9081], ["S", "2i", 0.1519, 0.6031, 0.1991], ["S", "2i", 0.1478, 0.35, 0.4972], ["S", "2i", 0.2546, 0.0153, 0.4868], ["S", "2i", 0.3242, 0.1009, 0.7461], ["S", "2i", 0.413, 0.5144, 0.7005]], "relaxed_in": "r²SCAN+rVV10", "starting_structure": "a measured one from the Crystallography Open Database"}, "values": {"sites": {"Sb1": {"isomer_shift_mm_per_s": -3.01, "quadrupole_coupling_mm_per_s": 11.84, "Vzz_1e21_V_per_m2": -27.0, "asymmetry": 0.18, "Vzz_axis": "at 53° to its shortest bond (to S)", "contact_hyperfine_field_T": null}, "Sb2": {"isomer_shift_mm_per_s": -4.71, "quadrupole_coupling_mm_per_s": 11.64, "Vzz_1e21_V_per_m2": -26.6, "asymmetry": 0.79, "Vzz_axis": "at 44° to its shortest bond (to S)", "contact_hyperfine_field_T": null}}, "mean_isomer_shift_mm_per_s": -3.86}, "ground_state": {"method": "r²SCAN+rVV10", "program": "dft", "energy_above_hull_meV_per_atom": 98, "magnetic_order": "antiferromagnetic"}, "notes_on_the_results": {"notes": ["At Sb1 the calculation gives a contact hyperfine field of size 1.4 T.", "At Sb2 the calculation gives a contact hyperfine field of size 4.0 T.", "By Löwdin's projections, Sb1's valence shell holds 1.76 s and 2.55 p electrons, of which the p orbital along the axis of Vzz holds 1.05 electrons, and the two across it 0.75 each on average; Sb2's valence shell holds 1.83 s and 2.49 p electrons, of which the p orbital along the axis of Vzz holds 0.99 electrons, and the two across it 0.75 each on average. These counts move charge from anions to cations, so they compare only between sites with like neighbours, and to about 0.03 electron. In our tests such counts followed large changes of a gradient, but not always those of about 10%. In a few test crystals an s electron was worth about −19 mm/s of shift, and a p electron +1."]}, "run_times": {"this_property": ["r²SCAN+rVV10 single point with electric field gradients (74 atoms, 48 k-points, spin-polarised): 5.2 min on 16 vCPUs (AMD EPYC).", "r²SCAN+rVV10 single point (74 atoms, 48 k-points, spin-polarised): 6.8 min on 16 vCPUs (AMD EPYC).", "Together these used 3.2 vCPU-hours."]}}